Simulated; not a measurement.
{"step": "OSiO* → SiO* + O*", "face": "Mo₃Si(110)", "about": "Part of a survey of atoms and small clusters of C, B, Si and P, some with N or O, which a precursor or co-reactant might leave in the thermal atomic layer deposition of Mo3Si on itself. The slab was cut from the crystal at rev-vdW-DF2's lattice (a = 4.891 Å), and is 6.7 Å thick, with its lowest 44% of atoms held and Si outermost. In rev-vdW-DF2 it had the lowest surface energy of 15 endings of 5 low-index faces that aren't polar, each in its smallest cell, at chemical potentials midway between those of the film's equilibria with its two neighbouring solids. In rev-vdW-DF2's tests of this slab with Cl, CO and an adatom, a finer k-mesh than the energies' moved an energy of adsorption by up to 0.008 eV (0.5%), a wider cell (where the site was the same) by 0.005 eV (0.3%), and more held layers by 0.05 eV (3.1%), where the percentages are of those energies' mean size.", "method": "Plane-wave PAW DFT in our DFT code. rev-vdW-DF2 made the structures and vibrations, from starts that learned potentials proposed, and r²SCAN+rVV10, optB88-vdW and RPBE are single points on those structures. optB88-vdW is close kin to rev-vdW-DF2, so their agreement shows little, and RPBE has no dispersion, so it binds large fragments too weakly. A star marks what is adsorbed. Each fragment is alone in its cell on a clean face, where a film that grows is crowded and rough. Energies are electronic, with no zero-point energy unless they say so. The slab is Mo48Si24, with its lowest 32 atoms held, in a cell of 1.35 nm² by 22.5 Å, with a dipole correction. Its k-mesh is 2×2 shifted for structures and 3×3 shifted for energies, which are extrapolated from a Gaussian smearing of 0.2 eV. Each energy had a search for lower electronic states. rev-vdW-DF2's also tested for a magnet, and the other methods have spin only where it found one. Wavenumbers are with the slab held still, so by the reduced mass the stretch of a bond to one of its atoms is too low, by up to about half where that atom is much the lighter. Reactants and products are each at their lowest found, and apart, from runs that aren't among those timed here. Atoms count as bonded within 1.22 times the sum of their covalent radii plus 0.1 Å, and hollows of different stacking aren't told apart.", "search": "The learned potential PET-MAD began 18 scans and 40 guesses with the bonds half made, and refined the lowest, which it also tried at 24 other places. Another learned potential climbed from 32 copies of the lowest tops. DFT tried 3 of the lowest paths, and a lower one may exist. Moves between sites and conformers are taken to be faster than the step. One calculator jumped between all these structures, which is the likely cause of any warning on its trajectory's energy.", "known_errors": ["Against 15 barriers of small molecules on Ru, Rh, Ir and NiAl, derived from measurements (three are those of functionals that match molecular beams, one of them RPBE), the mean absolute error was 0.41 eV (46% of the mean size) in rev-vdW-DF2, 0.50 (55%) in r²SCAN+rVV10, 0.35 (39%) in optB88-vdW and 0.16 (18%) in RPBE. On average rev-vdW-DF2 put the 7 from the gas 0.56 eV (77%) too low, the 5 splittings on the surface 0.29 eV (31%) too low and the 3 recombinations 0.28 eV (22%) too high. In rev-vdW-DF2, 29 differences between them of over 0.2 eV (0.87 on average) were 58% off, and 86% had the right sign. So rev-vdW-DF2 missed our pass mark (0.2 eV and 25%, with differences under 50% off and 85% right in sign). RPBE met it. Trends between faces are barely tested. No measured case had a halogen, a precursor or a large ligand, or was on Mo or a silicide.", "No measured case had B, Si, P, a bare cluster or a C–C scission, and the error in an energy of formation grows with each atom.", "A random 162 steps were searched again on PET-MAD alone, about three times as hard and from another seed. In rev-vdW-DF2 its top was over 0.1 eV lower (about 14% of a typical barrier) in 24, and that much higher in 11. Only 10 of the lower ones were converged saddles that lead to the products, and those were at most 0.5 eV lower.", "As a test of the program alone, VASP made r²SCAN+rVV10 single points on the same structures for 1099 steps of smaller fragments without spin. Its barriers differed from our DFT code's by a mean 0.004 eV (0.6% of their mean size), and by at most 0.03."], "outcome": "The top is a saddle that was converged on DFT's forces, with a negative curvature along its mode. DFT relaxations from its two sides gave the structures before and after it. Those could stop at 0.05 eV/Å, so either may be a shelf and no true minimum.", "top_above_the_reactants_eV": {"rev-vdW-DF2": 0.95, "r²SCAN+rVV10": 1.02, "optB88-vdW": 1.03, "RPBE": 1.18, "range": "0.23 eV, 22% of their mean size (0.08 eV without RPBE)"}, "reaction_energy_eV": {"rev-vdW-DF2": 0.51, "r²SCAN+rVV10": 0.58, "optB88-vdW": 0.59, "RPBE": 0.61, "range": "0.10 eV, 17% of their mean size (0.08 eV without RPBE)", "signs": "agree"}, "rates": {"about": "By transition-state theory, at kT/h over the highest in free energy of the top and the two sides, with no tunnelling, diffusion or count of equivalent paths. Where two fragments meet, a constant is per site, and is to be multiplied by both coverages. The adsorbate's atoms vibrate harmonically on a rigid slab, with imaginary modes and those under 50 cm⁻¹ raised to that, which understates the entropy of what is loosely bound.", "°C": [200, 300, 400], "forward": {"rev-vdW-DF2_zero_point_change_to_the_top_eV": -0.04, "rev-vdW-DF2_prefactor_over_the_top_at_300_°C_per_s": "5.8e+12", "log10_rate_constant_per_s": {"rev-vdW-DF2": [3.0, 4.7, 5.9], "r²SCAN+rVV10": [2.2, 4.1, 5.4], "optB88-vdW": [2.1, 4.0, 5.4], "RPBE": [0.6, 2.8, 4.3], "range": [2.4, 1.9, 1.6], "range_without_RPBE": [0.9, 0.7, 0.5]}}, "backward": {"rev-vdW-DF2_zero_point_change_to_the_top_eV": -0.01, "rev-vdW-DF2_prefactor_over_the_top_at_300_°C_per_s": "2.2e+12", "log10_rate_constant_per_s": {"rev-vdW-DF2": [7.7, 8.5, 9.1], "r²SCAN+rVV10": [7.7, 8.5, 9.1], "optB88-vdW": [7.7, 8.5, 9.1], "RPBE": [6.4, 7.5, 8.2], "range": [1.3, 1.0, 0.9], "range_without_RPBE": [0.0, 0.0, 0.0]}}}, "in_rev-vdW-DF2": {"apart": {"OSiO*": "O to 1 Si (×2); Si to 2 Mo and 2 Si", "O*": "O to 2 Mo and 1 Si", "SiO*": "O to 1 Si; Si to 3 Mo and 3 Si"}, "along_the_path": {"before": {"eV_against_the_top_on_the_structures_mesh": -0.98, "parting_Si2–O3_Å": 1.67, "bonded": "O to 1 Si (×2); Si to 2 Mo and 2 Si"}, "top": {"eV_against_the_top_on_the_structures_mesh": 0.0, "parting_Si2–O3_Å": 2.35, "bonded": "O to 1 Si; Si to 3 Mo and 2 Si; O to 2 Mo and 1 Si"}, "after": {"eV_against_the_top_on_the_structures_mesh": -0.07, "parting_Si2–O3_Å": 2.88, "bonded": "O to 1 Si; Si to 3 Mo and 2 Si; O to 2 Mo and 1 Si"}}, "at_the_top": {"bonds_to_the_slab_Å": {"O1–Si(s)": [1.75], "Si2–Mo(s)": [2.4, 2.72, 2.84], "Si2–Si(s)": [2.59, 2.85], "O3–Si(s)": [1.71], "O3–Mo(s)": [2.26, 2.29]}, "own_bonds_Å": {"O1–Si2": 1.66}, "bader_charge_e": -2.05, "bader_charges_e": {"O1": -1.61, "Si2": 0.95, "O3": -1.39}, "work_function_eV": {"clean": 4.7, "with_it": 4.82}, "d_band_centre_of_the_bonded_atoms_when_clean_eV": -0.37, "largest_move_of_a_slab_atom_Å": 0.19, "wavenumbers_cm-1": "158i 170 216 237 273 319 489 561 801", "structure_Å": "O1 0.00 0.00 1.60; Si2 0.93 1.16 0.88; O3 2.59 -0.42 0.38; Si(s) -0.64 -0.76 0.16; Mo(s) 1.46 0.01 -1.53; Mo(s) -0.52 1.42 -1.55; Mo(s) 1.91 2.81 -0.57; Si(s) 3.66 0.88 0.09; Mo(s) 3.49 -1.40 -1.49"}}, "run_times": ["a search for a fragment's poses with the learned potential PET-MAD (75 atoms): 320 s on 16 vCPUs (Intel Xeon).", "a search for a step's saddles with the learned potential PET-MAD (75 atoms): 486 s on 16 vCPUs (Intel Xeon).", "rev-vdW-DF2 search for a saddle and its ends in our DFT code, with the learned potential PET-MAD choosing the steps (75 atoms): 718 s on 16 vCPUs (Intel Xeon).", "rev-vdW-DF2 relaxation of a slab in our DFT code (72 atoms): 31 s on 16 vCPUs (AMD EPYC).", "rev-vdW-DF2 single point on a slab in our DFT code, with a search for lower electronic states, 3 runs (72 to 75 atoms): 19 to 285 s each on 16 vCPUs (AMD EPYC).", "r²SCAN+rVV10 single point on a slab in our DFT code, with a search for lower electronic states, 2 runs (72 to 75 atoms): 95 to 119 s each on 16 vCPUs (AMD EPYC).", "optB88-vdW single point on a slab in our DFT code, with a search for lower electronic states, 2 runs (72 to 75 atoms): 30 to 65 s each on 16 vCPUs (AMD EPYC, Intel Xeon).", "RPBE single point on a slab in our DFT code, with a search for lower electronic states, 2 runs (72 to 75 atoms): 39 to 60 s each on 16 vCPUs (AMD EPYC, Intel Xeon).", "searches for saddles and their ends with a learned potential, and not DFT (75 atoms): 28 s on one shared H100.", "rev-vdW-DF2 force constants of an adsorbate by finite differences in our DFT code (75 atoms): 614 s on 16 vCPUs (Intel Xeon)."]}